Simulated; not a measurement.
{"formula": "TaRuSb", "space_group": "F-43m", "property": "point defect", "of": {"defect": "Sn on Sb's site"}, "method": {"name": "HSE06 supercell at one k-point, with the atoms held where r²SCAN left them after a search in PBEsol, and corrected for its size", "program": "VASP 6.6.1, with our DFT code for the band gap and the permittivities, and pydefect 0.10.1 for the correction", "known_error": "Only two deep acceptors' levels were checked, which were 0.06 and 0.13 eV deeper than measured."}, "notes": ["Charges from +1 to −1 were calculated, in a supercell of 48 atoms whose images lie 10.7 Å apart. There, at one mean-value k-point, away from Γ, VASP relaxed six defect structures with PBEsol, and then, with r²SCAN, the best at each charge that the defect held. A relaxation stops, often at its first step in the second functional, once it is predicted to gain under 4 meV more in the first or 8 meV in the second, and that gain is counted. One that runs out of steps may have up to 50 meV left. The size correction (after Kumagai and Oba) uses a static permittivity of 30.", "This method can miss carriers that trap themselves on low-spin Co in its oxides, so it may miss one on Ru here, and a shallow level may in truth be deep.", "Only the nearest neighbours are listed, so longer bonds may be left out.", "A shallow level's depth isn't the hybrid's own, since the model takes its mass and permittivity from the study in r²SCAN."], "caution": "Some of these results are doubtful; see the notes after them.", "values": {"host_band_gap_eV": 1.29, "stable_charges": [0, -1], "transition_levels": [{"charges": "0/-1", "above_valence_band_eV": 0.01, "below_conduction_band_eV": 1.28, "kind": "shallow acceptor"}]}, "structure": {"cell": {"a": 6.153}, "sites": [["Ta", "4a", 0, 0, 0], ["Ru", "4c", 0.25, 0.25, 0.25], ["Sb", "4b", 0.5, 0.5, 0.5]], "relaxed_in": "r²SCAN", "starting_structure": "a calculated one from the Materials Project"}, "ground_state": {"method": "r²SCAN", "program": "our DFT code", "energy_above_hull_meV_per_atom": 0, "magnetic_order": "none"}, "notes_on_the_results": {"notes": ["VASP then ran HSE06 on two of the defect's structures and on the perfect cell, with the atoms held. Those are the states that were stable in r²SCAN or might become so, and the hybrid hasn't tested any other charge. The valence-band top is the perfect cell's highest level, moved by r²SCAN's step from its k-point to the true top, and the gap of 1.3 eV is HSE06's by our DFT code. These values leave out spin–orbit coupling, which narrows the ground state's gap by 0.03 eV.", "As the Fermi level rises through the gap, the defect's charge goes from 0 to −1. (0/−1) is shallow: no deeper state of its hole was found, and a hydrogen-like model with a calculated band mass of 0.73 free-electron masses binds it by roughly 0.011 eV. No positive state was found to be stable in the gap.", "Counting from the valence-band top, the study from r²SCAN's energies, in the same gap, has (0/−1) shallow, about 0.011 eV from the valence-band top by a hydrogen-like model.", "At a charge of −1, it has 4 Ru at 2.69 Å and 6 Ta at 3.06 Å, where Sb had 4 Ru at 2.66 Å and 6 Ta at 3.08 Å.", "In HSE06 some of the charge is in a band at a charge of 0, so that state is left out.", "These further numbers aren't settled. A state at a charge of 0 isn't counted, since some of the charge is in a band. If it is counted, then by HSE06's own states, at 0 and −1, (0/−1) lies 0.09 eV inside the valence band. The energy of so spread a hole depends on the cell. At its one k-point, the perfect crystal's highest filled level lies 0.39 eV below the valence-band top, and the hole gains up to 0.14 eV by exchange with itself.", "The remaining notes are on the crystal's structure and ground state.", "Without spin–orbit coupling, a narrow gap in r²SCAN of a compound of Sb, Te, Hg or Tl can be too wide as well as too narrow."]}, "run_times": {"this_property": ["Our DFT code, r²SCAN single point (3 atoms, 6×6×6 k-mesh): 5 s on 4 vCPUs (AMD EPYC).", "Our DFT code, HSE06 single point with band energies (3 atoms, 6×6×6 k-mesh, bands at 3 k-points): 19 s on 16 vCPUs (AMD EPYC).", "Our DFT code, r²SCAN single point with band energies (3 atoms, 7×7×7 k-mesh, bands at 4 k-points): 5 s on 4 vCPUs (AMD EPYC).", "Our DFT code, r²SCAN DFPT Γ-point phonons, permittivity and Born charges with their ground state (3 atoms, 6×6×6 k-mesh, further k-points of its own for the field's response): 13 s on 4 vCPUs (AMD EPYC).", "pydefect, finite-size charge corrections, 6 runs: 2 to 3 s each on 4 vCPUs (Intel Xeon), summing to 13 s.", "Its runs, timed or not, include those on the perfect crystal, and the semilocal search for the defect's structures."]}}